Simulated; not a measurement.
{"formula": "MgHfCoRh", "space_group": "F-43m", "property": "relaxed structure and formation energy", "method": {"name": "r²SCAN", "program": "dft", "known_error": "On magnetic metals in our tests, it missed measured formation enthalpies by 0.08 eV per atom and volumes by 2% on average. Its competing phases and elements may have used any of our builds. Put on one zero, their energies agreed within 0.13 meV per atom in nine of ten, but about one magnetic run in fifty ended in another state."}, "notes": ["A learned potential took the relaxation's first steps, and DFT finished it. No distortion of lower symmetry was looked for, except any that an order of spins or orbitals brings, so the crystal may be unstable against one.", "The values with spin–orbit coupling rest on a further run, with no atom moved and the spins started along c. All the others leave it out.", "The hull is built from a list of measured and predicted phases of these elements, in the same method. Most of those were relaxed by a learned potential and then loosely by DFT, which in a few left the potential's cell as it was.", "In our tests the cohesive energies of 22 transition metals missed by 0.4 eV per atom on average, and a compound carries its elements' errors in proportion.", "The states at the Fermi level are averaged over about 0.1 eV.", "Our list of phases has no other structure of this formula, so none was compared.", "r²SCAN puts the magnetic metals Cr, Fe and Co too low in energy beside many of their compounds, so one that has been made can seem unstable, most of all where that element is among its competing phases. In our tests, the formation energies of CoSb, Co₂P, Zr₂Co, HfCo₂, FeGe, FeSi and Cr₃Si lay about 0.1 to 0.2 eV per atom above measured ones, but those of Pt's alloys with Cr or Fe (CrPt₃, FePt, FePt₃ and Fe₃Pt) lay about as far below.", "A non-collinear magnetic order, of which none was calculated, may be lower.", "r²SCAN can give a metal moments that are too large, or that the real one lacks, and can choose the wrong order."], "caution": "Some of these results are doubtful; see the notes after them.", "structure": {"cell": {"a": 6.256}, "sites": [["Mg", "4a", 0, 0, 0], ["Hf", "4b", 0.5, 0.5, 0.5], ["Co", "4c", 0.25, 0.25, 0.25], ["Rh", "4d", 0.75, 0.75, 0.75]], "relaxed_in": "r²SCAN", "before_relaxation": {"source": "a calculated one from the Alexandria database", "space_group": "F-43m", "cell": {"a": 6.263}, "sites": [["Mg", "4a", 0, 0, 0], ["Hf", "4b", 0.5, 0.5, 0.5], ["Co", "4c", 0.25, 0.25, 0.25], ["Rh", "4d", 0.75, 0.75, 0.75]]}}, "values": {"formation_energy_eV_per_atom": -0.498, "energy_above_hull_meV_per_atom": 71, "cohesive_energy_eV_per_atom": 5.06, "band_gap_eV": 0.0, "states_at_fermi_level_per_eV_per_atom": 0.37, "unenhanced_sommerfeld_coefficient_mJ_per_K2_per_mol_of_atoms": 0.86, "density_g_per_cm3": 9.89, "volume_Å3_per_atom": 15.3, "magnetic_order": "antiferromagnetic", "kind_of_order_is_decided_in_this_method": true, "net_moment_μB_per_formula_unit": 0.0, "formation_energy_with_spin_orbit_eV_per_atom": -0.503, "band_gap_with_spin_orbit_eV": 0.0, "states_at_fermi_level_with_spin_orbit_per_eV_per_atom": 0.36, "dimensions_of_bonding": 3, "is_polar": false, "nearest_neighbours_Å": {"Hf–Co": 2.71, "Mg–Co": 2.71, "Mg–Rh": 2.71}, "neighbours": {"Mg": "4 Co at 2.71 Å, 4 Rh at 2.71 Å and 6 Hf at 3.13 Å", "Hf": "4 Co at 2.71 Å, 4 Rh at 2.71 Å and 6 Mg at 3.13 Å", "Co": "4 Mg at 2.71 Å, 4 Hf at 2.71 Å and 6 Rh at 3.13 Å", "Rh": "4 Mg at 2.71 Å, 4 Hf at 2.71 Å and 6 Co at 3.13 Å"}, "lowest_mixture_of_other_formulas": [{"formula": "MgHfRh2", "space_group": "Fm-3m", "share_of_atoms": 0.457, "formation_energy_eV_per_atom": -0.906, "structure_is_from": "the Materials Project"}, {"formula": "Hf6Co23", "space_group": "Fm-3m", "share_of_atoms": 0.195, "formation_energy_eV_per_atom": -0.211, "structure_is_from": "the Materials Project"}, {"formula": "HfCo", "space_group": "Pm-3m", "share_of_atoms": 0.191, "formation_energy_eV_per_atom": -0.412, "structure_is_from": "the Materials Project"}, {"formula": "Mg44Rh7", "space_group": "F-43m", "share_of_atoms": 0.157, "formation_energy_eV_per_atom": -0.228, "structure_is_from": "the Materials Project"}], "energy_above_that_mixture_meV_per_atom": 71}, "notes_on_the_results": {"notes": ["The formation energy is relative to hcp Mg, hcp Hf, ferromagnetic fcc Co (lower in r²SCAN than its usual form) and fcc Rh.", "In its magnetic order, a distortion strains the crystal by up to 0.5%, which is averaged out in the structure that is given."]}, "run_times": {"relaxation_and_ground_state": ["The learned potential PET-OMat, first guess at the structure, which DFT may not use (4 atoms): 10 s on 4 vCPUs (AMD EPYC).", "r²SCAN single point, 7 runs: from 4 s (4 atoms, 5×5×5 k-mesh, spin-polarised) to 62 s (8 atoms, 256 k-points, spin-polarised, light settings) on 4 vCPUs (Intel Xeon), summing to 3.1 min.", "r²SCAN single point, 2 runs (spin-polarised): 36 s (8 atoms, 1,728 k-points) and 54 s (16 atoms, 864 k-points) on 16 vCPUs (Intel Xeon).", "r²SCAN relaxation (4 atoms, 9×9×9 k-mesh, spin-polarised, 5 steps): 13 s on 4 vCPUs (Intel Xeon).", "r²SCAN relaxation, 5 runs (spin-polarised): from 16 s (4 atoms, 15×15×15 k-mesh, 5 steps) to 99 s (8 atoms, 1,728 k-points, 4 steps) on 16 vCPUs (Intel Xeon), summing to 4.2 min.", "r²SCAN single point with band energies (8 atoms, 1,728 k-points, bands at 186 k-points, spin-polarised): 40 s on 16 vCPUs (Intel Xeon).", "r²SCAN single point with density of states (8 atoms, 245 k-points, 1,960-point k-mesh for the density of states, spin-polarised): 37 s on 16 vCPUs (Intel Xeon).", "r²SCAN+SOC single point with density of states (8 atoms, 245 k-points, 1,960-point k-mesh for the density of states): 35 s on 16 vCPUs (Intel Xeon).", "Together these used 2.3 vCPU-hours."]}}